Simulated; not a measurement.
{"series": "dissociative adsorption, as the site changes (reaction: Ge₂H₆(g) → Ge₂H₅* + H*; crystal: Si; face: (110); cover of the other sites: H)", "what_changes": "the site", "about": "These values are gathered from the members' own records, and the series may have further members that aren't given here. A pair of members is compared in the methods that have both. The methods disagree on it if two put it in opposite orders, each by more than any stated margin, and it's otherwise too close to tell if one is within that margin. Signs are counted likewise. A percentage is null where the mean size is within the margin. Agreement between methods doesn't show that they're right.", "quantities": [{"quantity": "the barrier from the lowest earlier minimum on the surface to the saddle, in eV", "methods_and_checks": [{"for": ["at two bonded surface atoms (bare Si and bare Si)"], "about": "Plane-wave PAW DFT on slabs in the DFT code, with no zero-point terms. A learned potential proposed the structures, r²SCAN+rVV10 converged them, and any other method is a single point on those. This sort of step missed our check against measurements. Against 3 measured activation energies of hydrides' and HCl's sticking on Si(001) and Ge(001), with zero-point terms added and the lowest of our mechanisms for each, r²SCAN+rVV10 was off by 0.33 eV on average (98% of their mean size), and too low in each. On the same structures the error was 0.26 eV (77%) in HSE06-D3(BJ), 0.21 eV (62%) in rev-vdW-DF2, 0.19 eV (57%) in RPBE. An apparent activation energy of sticking is only a rough measure of the saddle's energy from the gas. RPBE has no dispersion term, so can put a state that dispersion binds, as it does a large adsorbed molecule, far too high. The methods' agreement is therefore also counted without it. A value “on a cluster” is a hybrid's on the slab, corrected to the named method on a cluster that is cut from it, and so isn't independent of that hybrid's."}, {"for": ["at two top atoms that face each other across a trough (bare Si and bare Si)"], "about": "Plane-wave PAW DFT on slabs in the DFT code, with no zero-point terms. A learned potential proposed the structures, r²SCAN+rVV10 converged them, and any other method is a single point on those. This sort of step missed our check against measurements. Against 3 measured activation energies of hydrides' and HCl's sticking on Si(001) and Ge(001), with zero-point terms added and the lowest of our mechanisms for each, r²SCAN+rVV10 was off by 0.33 eV on average (98% of their mean size), and too low in each. On the same structures the error was 0.26 eV (77%) in HSE06-D3(BJ), 0.21 eV (62%) in rev-vdW-DF2, 0.19 eV (57%) in RPBE. An apparent activation energy of sticking is only a rough measure of the saddle's energy from the gas. RPBE has no dispersion term, so can put a state that dispersion binds, as it does a large adsorbed molecule, far too high. The methods' agreement is therefore also counted without it."}], "members": [{"member": "at two bonded surface atoms (bare Si and bare Si)", "note": "Its own record lists a doubt.", "r²SCAN+rVV10": 0.36, "CCSD(T) on a cluster": 0.58, "HSE06-D3(BJ)": 0.42, "rev-vdW-DF2": 0.3, "RPBE": 0.27, "ωB97M-V on a cluster": 0.68}, {"member": "at two top atoms that face each other across a trough (bare Si and bare Si)", "note": "Its own record lists a doubt.", "r²SCAN+rVV10": 0.06, "HSE06-D3(BJ)": 0.08, "rev-vdW-DF2": 0.04, "RPBE": 0.02}], "agreement": {"margin": 0.03, "all methods but CCSD(T) on a cluster and RPBE and ωB97M-V on a cluster": {"on_each_member's_sign": {"agree": 2, "disagree": 0}, "on_each_pair's_order": {"agree": 1, "disagree": 0}}, "all methods": {"on_each_member's_sign": {"agree": 1, "disagree": 0, "too_close_to_tell": 1}, "on_each_pair's_order": {"agree": 1, "disagree": 0}}, "HSE06-D3(BJ) against r²SCAN+rVV10": {"on_each_member's_sign": {"agree": 2, "disagree": 0}, "on_each_pair's_order": {"agree": 1, "disagree": 0}, "mean_difference": 0.04, "mean_absolute_difference_as_percent_of_the_mean_size": 19.0, "mean_absolute_difference_in_changes_between_members_as_percent_of_their_mean_size": 13.3}, "rev-vdW-DF2 against r²SCAN+rVV10": {"on_each_member's_sign": {"agree": 2, "disagree": 0}, "on_each_pair's_order": {"agree": 1, "disagree": 0}, "mean_difference": -0.04, "mean_absolute_difference_as_percent_of_the_mean_size": 19.0, "mean_absolute_difference_in_changes_between_members_as_percent_of_their_mean_size": 13.3}, "RPBE against r²SCAN+rVV10": {"on_each_member's_sign": {"agree": 1, "disagree": 0, "too_close_to_tell": 1}, "on_each_pair's_order": {"agree": 1, "disagree": 0}, "mean_difference": -0.065, "mean_absolute_difference_as_percent_of_the_mean_size": 31.0, "mean_absolute_difference_in_changes_between_members_as_percent_of_their_mean_size": 16.7}}}, {"quantity": "the largest rise on the whole way from the reactants to the products, any desorption included, in eV", "methods_and_checks": [{"for": ["at two bonded surface atoms (bare Si and bare Si)"], "about": "Plane-wave PAW DFT on slabs in the DFT code, with no zero-point terms. A learned potential proposed the structures, r²SCAN+rVV10 converged them, and any other method is a single point on those. This sort of step missed our check against measurements. Against 3 measured activation energies of hydrides' and HCl's sticking on Si(001) and Ge(001), with zero-point terms added and the lowest of our mechanisms for each, r²SCAN+rVV10 was off by 0.33 eV on average (98% of their mean size), and too low in each. On the same structures the error was 0.26 eV (77%) in HSE06-D3(BJ), 0.21 eV (62%) in rev-vdW-DF2, 0.19 eV (57%) in RPBE. An apparent activation energy of sticking is only a rough measure of the saddle's energy from the gas. RPBE has no dispersion term, so can put a state that dispersion binds, as it does a large adsorbed molecule, far too high. The methods' agreement is therefore also counted without it. A value “on a cluster” is a hybrid's on the slab, corrected to the named method on a cluster that is cut from it, and so isn't independent of that hybrid's."}, {"for": ["at two top atoms that face each other across a trough (bare Si and bare Si)"], "about": "Plane-wave PAW DFT on slabs in the DFT code, with no zero-point terms. A learned potential proposed the structures, r²SCAN+rVV10 converged them, and any other method is a single point on those. This sort of step missed our check against measurements. Against 3 measured activation energies of hydrides' and HCl's sticking on Si(001) and Ge(001), with zero-point terms added and the lowest of our mechanisms for each, r²SCAN+rVV10 was off by 0.33 eV on average (98% of their mean size), and too low in each. On the same structures the error was 0.26 eV (77%) in HSE06-D3(BJ), 0.21 eV (62%) in rev-vdW-DF2, 0.19 eV (57%) in RPBE. An apparent activation energy of sticking is only a rough measure of the saddle's energy from the gas. RPBE has no dispersion term, so can put a state that dispersion binds, as it does a large adsorbed molecule, far too high. The methods' agreement is therefore also counted without it."}], "members": [{"member": "at two bonded surface atoms (bare Si and bare Si)", "note": "Its own record lists a doubt.", "r²SCAN+rVV10": 0.36, "CCSD(T) on a cluster": 0.58, "HSE06-D3(BJ)": 0.42, "rev-vdW-DF2": 0.3, "RPBE": 0.42, "ωB97M-V on a cluster": 0.68}, {"member": "at two top atoms that face each other across a trough (bare Si and bare Si)", "note": "Its own record lists a doubt.", "r²SCAN+rVV10": 0.06, "HSE06-D3(BJ)": 0.08, "rev-vdW-DF2": 0.04, "RPBE": 0.26}], "agreement": {"margin": 0.03, "all methods but CCSD(T) on a cluster and RPBE and ωB97M-V on a cluster": {"on_each_member's_sign": {"agree": 2, "disagree": 0}, "on_each_pair's_order": {"agree": 1, "disagree": 0}}, "all methods": {"on_each_member's_sign": {"agree": 2, "disagree": 0}, "on_each_pair's_order": {"agree": 1, "disagree": 0}}, "HSE06-D3(BJ) against r²SCAN+rVV10": {"on_each_member's_sign": {"agree": 2, "disagree": 0}, "on_each_pair's_order": {"agree": 1, "disagree": 0}, "mean_difference": 0.04, "mean_absolute_difference_as_percent_of_the_mean_size": 19.0, "mean_absolute_difference_in_changes_between_members_as_percent_of_their_mean_size": 13.3}, "rev-vdW-DF2 against r²SCAN+rVV10": {"on_each_member's_sign": {"agree": 2, "disagree": 0}, "on_each_pair's_order": {"agree": 1, "disagree": 0}, "mean_difference": -0.04, "mean_absolute_difference_as_percent_of_the_mean_size": 19.0, "mean_absolute_difference_in_changes_between_members_as_percent_of_their_mean_size": 13.3}, "RPBE against r²SCAN+rVV10": {"on_each_member's_sign": {"agree": 2, "disagree": 0}, "on_each_pair's_order": {"agree": 1, "disagree": 0}, "mean_difference": 0.13, "mean_absolute_difference_as_percent_of_the_mean_size": 61.9, "mean_absolute_difference_in_changes_between_members_as_percent_of_their_mean_size": 46.7}}}, {"quantity": "the saddle's energy from the gas, in eV", "methods_and_checks": [{"for": ["at two bonded surface atoms (bare Si and bare Si)"], "about": "Plane-wave PAW DFT on slabs in the DFT code, with no zero-point terms. A learned potential proposed the structures, r²SCAN+rVV10 converged them, and any other method is a single point on those. This sort of step missed our check against measurements. Against 3 measured activation energies of hydrides' and HCl's sticking on Si(001) and Ge(001), with zero-point terms added and the lowest of our mechanisms for each, r²SCAN+rVV10 was off by 0.33 eV on average (98% of their mean size), and too low in each. On the same structures the error was 0.26 eV (77%) in HSE06-D3(BJ), 0.21 eV (62%) in rev-vdW-DF2, 0.19 eV (57%) in RPBE. An apparent activation energy of sticking is only a rough measure of the saddle's energy from the gas. RPBE has no dispersion term, so can put a state that dispersion binds, as it does a large adsorbed molecule, far too high. The methods' agreement is therefore also counted without it. A value “on a cluster” is a hybrid's on the slab, corrected to the named method on a cluster that is cut from it, and so isn't independent of that hybrid's."}, {"for": ["at two top atoms that face each other across a trough (bare Si and bare Si)"], "about": "Plane-wave PAW DFT on slabs in the DFT code, with no zero-point terms. A learned potential proposed the structures, r²SCAN+rVV10 converged them, and any other method is a single point on those. This sort of step missed our check against measurements. Against 3 measured activation energies of hydrides' and HCl's sticking on Si(001) and Ge(001), with zero-point terms added and the lowest of our mechanisms for each, r²SCAN+rVV10 was off by 0.33 eV on average (98% of their mean size), and too low in each. On the same structures the error was 0.26 eV (77%) in HSE06-D3(BJ), 0.21 eV (62%) in rev-vdW-DF2, 0.19 eV (57%) in RPBE. An apparent activation energy of sticking is only a rough measure of the saddle's energy from the gas. RPBE has no dispersion term, so can put a state that dispersion binds, as it does a large adsorbed molecule, far too high. The methods' agreement is therefore also counted without it."}], "members": [{"member": "at two bonded surface atoms (bare Si and bare Si)", "note": "Its own record lists a doubt.", "r²SCAN+rVV10": -0.19, "CCSD(T) on a cluster": 0.05, "HSE06-D3(BJ)": -0.27, "rev-vdW-DF2": -0.21, "RPBE": 0.42, "ωB97M-V on a cluster": 0.08}, {"member": "at two top atoms that face each other across a trough (bare Si and bare Si)", "note": "Its own record lists a doubt.", "r²SCAN+rVV10": -0.26, "HSE06-D3(BJ)": -0.45, "rev-vdW-DF2": -0.46, "RPBE": 0.26}], "agreement": {"margin": 0.03, "all methods but CCSD(T) on a cluster and RPBE and ωB97M-V on a cluster": {"on_each_member's_sign": {"agree": 2, "disagree": 0}, "on_each_pair's_order": {"agree": 1, "disagree": 0}}, "all methods": {"on_each_member's_sign": {"agree": 0, "disagree": 2}, "on_each_pair's_order": {"agree": 1, "disagree": 0}}, "HSE06-D3(BJ) against r²SCAN+rVV10": {"on_each_member's_sign": {"agree": 2, "disagree": 0}, "on_each_pair's_order": {"agree": 1, "disagree": 0}, "mean_difference": -0.135, "mean_absolute_difference_as_percent_of_the_mean_size": 60.0, "mean_absolute_difference_in_changes_between_members_as_percent_of_their_mean_size": 157.1}, "rev-vdW-DF2 against r²SCAN+rVV10": {"on_each_member's_sign": {"agree": 2, "disagree": 0}, "on_each_pair's_order": {"agree": 1, "disagree": 0}, "mean_difference": -0.11, "mean_absolute_difference_as_percent_of_the_mean_size": 48.9, "mean_absolute_difference_in_changes_between_members_as_percent_of_their_mean_size": 257.1}, "RPBE against r²SCAN+rVV10": {"on_each_member's_sign": {"agree": 0, "disagree": 2}, "on_each_pair's_order": {"agree": 1, "disagree": 0}, "mean_difference": 0.565, "mean_absolute_difference_as_percent_of_the_mean_size": 251.1, "mean_absolute_difference_in_changes_between_members_as_percent_of_their_mean_size": 128.6}}}, {"quantity": "the adsorption energy, in eV", "methods_and_checks": [{"for": ["at two bonded surface atoms (bare Si and bare Si)"], "about": "Plane-wave PAW DFT on slabs in the DFT code, with no zero-point terms. A learned potential proposed the structures, r²SCAN+rVV10 converged them, and any other method is a single point on those. This sort of step missed our check against measurements. Against 3 measured activation energies of hydrides' and HCl's sticking on Si(001) and Ge(001), with zero-point terms added and the lowest of our mechanisms for each, r²SCAN+rVV10 was off by 0.33 eV on average (98% of their mean size), and too low in each. On the same structures the error was 0.26 eV (77%) in HSE06-D3(BJ), 0.21 eV (62%) in rev-vdW-DF2, 0.19 eV (57%) in RPBE. An apparent activation energy of sticking is only a rough measure of the saddle's energy from the gas. RPBE has no dispersion term, so can put a state that dispersion binds, as it does a large adsorbed molecule, far too high. The methods' agreement is therefore also counted without it. A value “on a cluster” is a hybrid's on the slab, corrected to the named method on a cluster that is cut from it, and so isn't independent of that hybrid's."}, {"for": ["at two top atoms that face each other across a trough (bare Si and bare Si)"], "about": "Plane-wave PAW DFT on slabs in the DFT code, with no zero-point terms. A learned potential proposed the structures, r²SCAN+rVV10 converged them, and any other method is a single point on those. This sort of step missed our check against measurements. Against 3 measured activation energies of hydrides' and HCl's sticking on Si(001) and Ge(001), with zero-point terms added and the lowest of our mechanisms for each, r²SCAN+rVV10 was off by 0.33 eV on average (98% of their mean size), and too low in each. On the same structures the error was 0.26 eV (77%) in HSE06-D3(BJ), 0.21 eV (62%) in rev-vdW-DF2, 0.19 eV (57%) in RPBE. An apparent activation energy of sticking is only a rough measure of the saddle's energy from the gas. RPBE has no dispersion term, so can put a state that dispersion binds, as it does a large adsorbed molecule, far too high. The methods' agreement is therefore also counted without it."}], "members": [{"member": "at two bonded surface atoms (bare Si and bare Si)", "note": "Its own record lists a doubt.", "r²SCAN+rVV10": -0.54, "CCSD(T) on a cluster": -0.53, "HSE06-D3(BJ)": -0.69, "rev-vdW-DF2": -0.52, "RPBE": 0.16, "ωB97M-V on a cluster": -0.6}, {"member": "at two top atoms that face each other across a trough (bare Si and bare Si)", "note": "Its own record lists a doubt.", "r²SCAN+rVV10": -0.31, "HSE06-D3(BJ)": -0.52, "rev-vdW-DF2": -0.49, "RPBE": 0.24}], "agreement": {"margin": 0.03, "all methods but CCSD(T) on a cluster and RPBE and ωB97M-V on a cluster": {"on_each_member's_sign": {"agree": 2, "disagree": 0}, "on_each_pair's_order": {"agree": 0, "disagree": 0, "too_close_to_tell": 1}}, "all methods": {"on_each_member's_sign": {"agree": 0, "disagree": 2}, "on_each_pair's_order": {"agree": 0, "disagree": 0, "too_close_to_tell": 1}}, "HSE06-D3(BJ) against r²SCAN+rVV10": {"on_each_member's_sign": {"agree": 2, "disagree": 0}, "on_each_pair's_order": {"agree": 1, "disagree": 0}, "mean_difference": -0.18, "mean_absolute_difference_as_percent_of_the_mean_size": 42.4, "mean_absolute_difference_in_changes_between_members_as_percent_of_their_mean_size": 26.1}, "rev-vdW-DF2 against r²SCAN+rVV10": {"on_each_member's_sign": {"agree": 2, "disagree": 0}, "on_each_pair's_order": {"agree": 0, "disagree": 0, "too_close_to_tell": 1}, "mean_difference": -0.08, "mean_absolute_difference_as_percent_of_the_mean_size": 23.5, "mean_absolute_difference_in_changes_between_members_as_percent_of_their_mean_size": 87.0}, "RPBE against r²SCAN+rVV10": {"on_each_member's_sign": {"agree": 0, "disagree": 2}, "on_each_pair's_order": {"agree": 1, "disagree": 0}, "mean_difference": 0.625, "mean_absolute_difference_as_percent_of_the_mean_size": 147.1, "mean_absolute_difference_in_changes_between_members_as_percent_of_their_mean_size": 65.2}}}, {"quantity": "the reaction energy, in eV", "methods_and_checks": [{"for": ["at two bonded surface atoms (bare Si and bare Si)"], "about": "Plane-wave PAW DFT on slabs in the DFT code, with no zero-point terms. A learned potential proposed the structures, r²SCAN+rVV10 converged them, and any other method is a single point on those. This sort of step missed our check against measurements. Against 3 measured activation energies of hydrides' and HCl's sticking on Si(001) and Ge(001), with zero-point terms added and the lowest of our mechanisms for each, r²SCAN+rVV10 was off by 0.33 eV on average (98% of their mean size), and too low in each. On the same structures the error was 0.26 eV (77%) in HSE06-D3(BJ), 0.21 eV (62%) in rev-vdW-DF2, 0.19 eV (57%) in RPBE. An apparent activation energy of sticking is only a rough measure of the saddle's energy from the gas. RPBE has no dispersion term, so can put a state that dispersion binds, as it does a large adsorbed molecule, far too high. The methods' agreement is therefore also counted without it. A value “on a cluster” is a hybrid's on the slab, corrected to the named method on a cluster that is cut from it, and so isn't independent of that hybrid's."}, {"for": ["at two top atoms that face each other across a trough (bare Si and bare Si)"], "about": "Plane-wave PAW DFT on slabs in the DFT code, with no zero-point terms. A learned potential proposed the structures, r²SCAN+rVV10 converged them, and any other method is a single point on those. This sort of step missed our check against measurements. Against 3 measured activation energies of hydrides' and HCl's sticking on Si(001) and Ge(001), with zero-point terms added and the lowest of our mechanisms for each, r²SCAN+rVV10 was off by 0.33 eV on average (98% of their mean size), and too low in each. On the same structures the error was 0.26 eV (77%) in HSE06-D3(BJ), 0.21 eV (62%) in rev-vdW-DF2, 0.19 eV (57%) in RPBE. An apparent activation energy of sticking is only a rough measure of the saddle's energy from the gas. RPBE has no dispersion term, so can put a state that dispersion binds, as it does a large adsorbed molecule, far too high. The methods' agreement is therefore also counted without it."}], "members": [{"member": "at two bonded surface atoms (bare Si and bare Si)", "note": "Its own record lists a doubt.", "r²SCAN+rVV10": -2.65, "HSE06-D3(BJ)": -2.78, "rev-vdW-DF2": -2.42, "RPBE": -1.78}, {"member": "at two top atoms that face each other across a trough (bare Si and bare Si)", "note": "Its own record lists a doubt.", "r²SCAN+rVV10": -2.64, "HSE06-D3(BJ)": -2.86, "rev-vdW-DF2": -2.63, "RPBE": -1.95}], "agreement": {"margin": 0.03, "all methods but RPBE": {"on_each_member's_sign": {"agree": 2, "disagree": 0}, "on_each_pair's_order": {"agree": 0, "disagree": 0, "too_close_to_tell": 1}}, "all methods": {"on_each_member's_sign": {"agree": 2, "disagree": 0}, "on_each_pair's_order": {"agree": 0, "disagree": 0, "too_close_to_tell": 1}}, "HSE06-D3(BJ) against r²SCAN+rVV10": {"on_each_member's_sign": {"agree": 2, "disagree": 0}, "on_each_pair's_order": {"agree": 0, "disagree": 0, "too_close_to_tell": 1}, "mean_difference": -0.175, "mean_absolute_difference_as_percent_of_the_mean_size": 6.6, "mean_absolute_difference_in_changes_between_members_as_percent_of_their_mean_size": null}, "rev-vdW-DF2 against r²SCAN+rVV10": {"on_each_member's_sign": {"agree": 2, "disagree": 0}, "on_each_pair's_order": {"agree": 0, "disagree": 0, "too_close_to_tell": 1}, "mean_difference": 0.12, "mean_absolute_difference_as_percent_of_the_mean_size": 4.5, "mean_absolute_difference_in_changes_between_members_as_percent_of_their_mean_size": null}, "RPBE against r²SCAN+rVV10": {"on_each_member's_sign": {"agree": 2, "disagree": 0}, "on_each_pair's_order": {"agree": 0, "disagree": 0, "too_close_to_tell": 1}, "mean_difference": 0.78, "mean_absolute_difference_as_percent_of_the_mean_size": 29.5, "mean_absolute_difference_in_changes_between_members_as_percent_of_their_mean_size": null}}}]}